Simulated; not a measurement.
{"formula": "PtB", "space_group": "R-3m", "property": "surface energy and work function", "of": {"face": "(1 0 -1 1)", "termination": "Pt, with B at 0.33 Å beneath it as cut"}, "method": {"name": "r²SCAN on a slab", "program": "dft", "known_error": "In our r²SCAN tests, work functions were 0.2 eV too low on average and up to 0.7 (37 faces of 16 crystals), and five elements' mean surface energies within 21% of measurement; compounds' are untested."}, "notes": ["The surface stress is rough: in our test on one face of a metal, it went from 0.8 to 1.9 N/m with the mesh and the thickness.", "The cut breaks 11.3 Pt–B (2.12 Å), 11.3 Pt–Pt (2.96 Å) and 5.7 B–B (2.03 Å) bonds per nm², for the two new faces together.", "The slab is bare and stoichiometric. A learned potential (PET-OMat) chose its cut and starting positions, from which r²SCAN relaxed it. A reconstruction may have been missed, and no other thickness was tried.", "The values leave out spin–orbit coupling."], "structure": {"cell": {"a": 3.079, "c": 17.012}, "sites": [["Pt", "6c", 0, 0, 0.2363], ["B", "6c", 0, 0, 0.362]], "relaxed_in": "r²SCAN", "starting_structure": "a calculated one from the Open Quantum Materials Database", "slab": {"atoms": 24, "thickness_A": 15.8, "surface_cell": {"a": 3.08, "b": 5.94, "gamma": 105.0}}}, "values": {"surface_energy_J_per_m2": 1.89, "work_function_eV": 5.13, "tensile_surface_stress_averaged_over_directions_N_per_m": -0.3, "outer_atoms_move_out_from_slab_middle_A": {"Pt": -0.26}}, "ground_state": {"method": "r²SCAN", "program": "dft", "energy_above_hull_meV_per_atom": 13, "magnetic_order": "none"}, "run_times": {"this_property": ["The learned potential PET-OMat, first guess at the structure, which DFT may not use (4 atoms): 12 s on 4 vCPUs (Intel Xeon).", "The learned potential PET-OMat, screening and relaxations of candidate slabs, 3 runs (at most 112 atoms): from 23 s (1 face) to 1.7 min (12 faces) on 16 vCPUs, summing to 2.8 min.", "r²SCAN relaxation in a fixed cell (24 atoms, 84 k-points, cell with vacuum, 6 steps): 76 s on 4 vCPUs (Intel Xeon 6975P-C).", "r²SCAN single point (24 atoms, 180 k-points, cell with vacuum): 18 s on 16 vCPUs (AMD EPYC).", "r²SCAN single point, 3 runs (4 atoms): from 26 s (3,888 k-points) to 46 s (4,500 k-points) on 4 vCPUs (Intel Xeon), summing to 1.7 min.", "r²SCAN relaxation in a fixed cell, 2 runs (cell with vacuum): 7 s (12 atoms, 144 k-points, 4 steps) and 33 s (24 atoms, 84 k-points, 5 steps) on 16 vCPUs (AMD EPYC).", "r²SCAN single point (12 atoms, 324 k-points, cell with vacuum): 29 s on 4 vCPUs (Intel Xeon).", "r²SCAN single point (24 atoms, 180 k-points, cell with vacuum): 34 s on 16 vCPUs (AMD EPYC).", "Together these used 84 vCPU-minutes.", "These runs were for 3 cuts of its faces together."]}}